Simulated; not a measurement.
{"material": "amorphous Al₀.₅Mg₀.₅O₀.₉₁N₀.₂₃ on 4H-SiC", "family": "amorphous insulators on GaN and silicon carbide", "design": {"channel": "4H-SiC", "host": "Al", "guest": "Mg", "share": 0.5, "nitrogen": 0.2}, "what": "one periodic stack of amorphous Al₀.₅Mg₀.₅O₀.₉₁N₀.₂₃ and 4H-SiC(0001), with two interfaces", "formula": "Al29Mg29C120H24N15O62Si120", "method": "Quenched from the melt with the learned potential PET-MAD, and partly relaxed in r²SCAN with the channel's inner planes held. The barriers use this stack's line-up, HSE06 edges for the channel, and dielectric-dependent PBE0 edges for the vibrating glass. The channel is two mirrored halves, whose backs are capped with hydrogen and face each other across a gap.", "check_against_measurements": {"summary": "Barriers for holes were compared with 18 photoemission values from three groups, mostly of simple oxides on GaN. A change of insulator within one group's values was 0.63 eV off, against 1.03 eV for predicting no change, but among the metal oxides alone it was hardly better than predicting no change. Barriers for electrons failed the same check (1.6 eV off, no better than no change), and oxynitrides, the interface's own dipole and the other properties are unchecked.", "properties": {"barrier for holes": {"bar": "missed, with an error in a change of 0.63 eV, where 0.5 was allowed and predicting no change gives 1.03", "least_change_taken_as_resolved": "0.65 eV"}}, "failed": {"barrier for electrons": "an error in a change of 1.63 eV, against a bar of 0.50 and 1.60 for predicting no change"}}, "known_limit": "Against 12 measured cases on GaN and SiC, ten of this method's conduction edges were within about 0.8 eV, as often high as low. MgO's was about 3 eV too low, and that of an oxide of Al and Ti 1.5 eV too high. So a change in the barrier for electrons between insulators was no better than predicting none.", "caveats": ["By our own rule, a cell is partly crystallised if its cations' strongest Bragg peak is over half a perfect crystal's. Glassy ones have 0.15 to 0.4 of it, and some lie between.", "The hybrid's gaps of these glasses can miss those of real films by about 2 eV either way. Silica's is 9.9 eV against a measured 8.9 (Afanas'ev and Stesmans, 2000), and MgO's barriers on GaN are 2.3 eV for holes and 0.1 for electrons, against a measured 1.2 and 2.8 (Supardan and colleagues, 2019)."], "why_null": "On GaN, this method put the conduction edge about 3 eV too low for MgO, and 1.5 eV too high for an oxide of Al and Ti, so it gives no barrier for electrons for insulators like those.", "against_photoemission": "This very pair wasn't compared. In the check's Al₂O₃ on 4H-SiC, the insulator's conduction edge over the channel's valence edge is 0.82 eV below one group's measured value, and the barrier for holes is 0.71 eV above one group's measured value. In the check's Al₂Hf₂O₇ on 4H-SiC, the insulator's conduction edge over the channel's valence edge is 0.24 eV below one group's measured value, and the barrier for holes is 1.01 eV above one group's measured value. Nitrogen moves the valence edge, and this design may miss by another amount.", "quench_ps": 13.8, "partly_crystallised": false, "strongest_bragg_peak_of_the_cations": 0.312, "barriers_ev": {"electrons": null, "holes": 2.165}, "r2scan_gap_at_one_k_point_ev": 2.075, "largest_force_left_ev_angstrom": 0.058, "structure_from_learned_potential": {"lattice_angstrom": [[9.228, 5.328, 0.0], [-9.228, 5.328, 0.0], [0.0, 0.0, 45.244]], "sites_fractional": [["Si", 0.0041, 0.5048, 0.6043], ["Si", 0.1719, 0.8374, 0.6055], ["Si", 0.0088, 0.0049, 0.6074], ["Si", 0.1684, 0.3371, 0.6044], ["Si", 0.3353, 0.6678, 0.6054], ["Si", 0.3355, 0.1663, 0.6071], ["Si", 0.5003, 0.5015, 0.6058], ["Si", 0.6676, 0.8315, 0.6046], ["Si", 0.503, 0.0064, 0.6065], ["Si", 0.6754, 0.3405, 0.6071], ["Si", 0.837, 0.668, 0.6059], ["Si", 0.8408, 0.1763, 0.6043], ["C", 0.1706, 0.6699, 0.5915], ["C", 0.3374, 0.0033, 0.5916], ["C", 0.1718, 0.1711, 0.5922], ["C", 0.3355, 0.5024, 0.5912], ["C", 0.5018, 0.8369, 0.5926], ["C", 0.5039, 0.3348, 0.5936], ["C", 0.6692, 0.6662, 0.5917], ["C", 0.8369, 0.0036, 0.5929], ["C", 0.6704, 0.1711, 0.5925], ["C", 0.8376, 0.5038, 0.5914], ["C", 0.003, 0.8356, 0.5923], ["C", 0.0042, 0.3387, 0.5905], ["Si", 0.1672, 0.6672, 0.5498], ["Si", 0.334, 0.0007, 0.5501], ["Si", 0.1677, 0.1671, 0.5503], ["Si", 0.3337, 0.5003, 0.5497], ["Si", 0.5, 0.8342, 0.5502], ["Si", 0.5005, 0.3333, 0.5509], ["Si", 0.6672, 0.6663, 0.55], ["Si", 0.8342, 0.0006, 0.5505], ["Si", 0.6668, 0.1673, 0.5503], ["Si", 0.8337, 0.5006, 0.5499], ["Si", 0.0003, 0.8337, 0.5504], ["Si", 0.0006, 0.3341, 0.5492], ["C", 0.1667, 0.5, 0.5363], ["C", 0.3333, 0.8333, 0.5363], ["C", 0.1667, 1.0, 0.5363], ["C", 0.3333, 0.3333, 0.5363], ["C", 0.5, 0.6667, 0.5363], ["C", 0.5, 0.1667, 0.5363], ["C", 0.6667, 0.5, 0.5363], ["C", 0.8333, 0.8333, 0.5363], ["C", 0.6667, 1.0, 0.5363], ["C", 0.8333, 0.3333, 0.5363], ["C", 0.0, 0.6667, 0.5363], ["C", 0.0, 0.1667, 0.5363], ["Si", 0.1667, 0.5, 0.4944], ["Si", 0.3333, 0.8333, 0.4944], ["Si", 0.1667, 1.0, 0.4944], ["Si", 0.3333, 0.3333, 0.4944], ["Si", 0.5, 0.6667, 0.4944], ["Si", 0.5, 0.1667, 0.4944], ["Si", 0.6667, 0.5, 0.4944], ["Si", 0.8333, 0.8333, 0.4944], ["Si", 0.6667, 1.0, 0.4944], ["Si", 0.8333, 0.3333, 0.4944], ["Si", 0.0, 0.6667, 0.4944], ["Si", 0.0, 0.1667, 0.4944], ["C", 0.1667, 0.6667, 0.4805], ["C", 0.3333, 0.0, 0.4805], ["C", 0.1667, 0.1667, 0.4805], ["C", 0.3333, 0.5, 0.4805], ["C", 0.5, 0.8333, 0.4805], ["C", 0.5, 0.3333, 0.4805], ["C", 0.6667, 0.6667, 0.4805], ["C", 0.8333, 0.0, 0.4805], ["C", 0.6667, 0.1667, 0.4805], ["C", 0.8333, 0.5, 0.4805], ["C", 0.0, 0.8333, 0.4805], ["C", 0.0, 0.3333, 0.4805], ["Si", 0.1667, 0.6667, 0.4387], ["Si", 0.3333, 0.0, 0.4387], ["Si", 0.1667, 0.1667, 0.4387], ["Si", 0.3333, 0.5, 0.4387], ["Si", 0.5, 0.8333, 0.4387], ["Si", 0.5, 0.3333, 0.4387], ["Si", 0.6667, 0.6667, 0.4387], ["Si", 0.8333, 0.0, 0.4387], ["Si", 0.6667, 0.1667, 0.4387], ["Si", 0.8333, 0.5, 0.4387], ["Si", 0.0, 0.8333, 0.4387], ["Si", 0.0, 0.3333, 0.4387], ["C", 1.0, 0.5, 0.425], ["C", 0.1667, 0.8333, 0.425], ["C", 0.0, 0.0, 0.425], ["C", 0.1667, 0.3333, 0.425], ["C", 0.3333, 0.6667, 0.425], ["C", 0.3333, 0.1667, 0.425], ["C", 0.5, 0.5, 0.425], ["C", 0.6667, 0.8333, 0.425], ["C", 0.5, 1.0, 0.425], ["C", 0.6667, 0.3333, 0.425], ["C", 0.8333, 0.6667, 0.425], ["C", 0.8333, 0.1667, 0.425], ["Si", 1.0, 0.5, 0.3831], ["Si", 0.1667, 0.8333, 0.3831], ["Si", 0.0, 0.0, 0.3831], ["Si", 0.1667, 0.3333, 0.3831], ["Si", 0.3333, 0.6667, 0.3831], ["Si", 0.3333, 0.1667, 0.3831], ["Si", 0.5, 0.5, 0.3831], ["Si", 0.6667, 0.8333, 0.3831], ["Si", 0.5, 1.0, 0.3831], ["Si", 0.6667, 0.3333, 0.3831], ["Si", 0.8333, 0.6667, 0.3831], ["Si", 0.8333, 0.1667, 0.3831], ["C", 0.1667, 0.6667, 0.3692], ["C", 0.3333, 0.0, 0.3692], ["C", 0.1667, 0.1667, 0.3692], ["C", 0.3333, 0.5, 0.3692], ["C", 0.5, 0.8333, 0.3692], ["C", 0.5, 0.3333, 0.3692], ["C", 0.6667, 0.6667, 0.3692], ["C", 0.8333, 0.0, 0.3692], ["C", 0.6667, 0.1667, 0.3692], ["C", 0.8333, 0.5, 0.3692], ["C", 0.0, 0.8333, 0.3692], ["C", 0.0, 0.3333, 0.3692], ["H", 0.1667, 0.6667, 0.3455], ["H", 0.3333, 0.0, 0.3455], ["H", 0.1667, 0.1667, 0.3455], ["H", 0.3333, 0.5, 0.3455], ["H", 0.5, 0.8333, 0.3455], ["H", 0.5, 0.3333, 0.3455], ["H", 0.6667, 0.6667, 0.3455], ["H", 0.8333, 0.0, 0.3455], ["H", 0.6667, 0.1667, 0.3455], ["H", 0.8333, 0.5, 0.3455], ["H", 0.0, 0.8333, 0.3455], ["H", 0.0, 0.3333, 0.3455], ["Si", 0.0008, 0.504, 0.9985], ["Si", 0.1649, 0.8382, 0.0024], ["Si", 0.9966, 0.0003, 0.0006], ["Si", 0.1622, 0.3348, 0.9968], ["Si", 0.3296, 0.67, 0.0004], ["Si", 0.3284, 0.1717, 0.9996], ["Si", 0.5024, 0.5018, 0.9998], ["Si", 0.6639, 0.8321, 0.9987], ["Si", 0.4982, 0.0048, 0.9992], ["Si", 0.6636, 0.3319, 0.999], ["Si", 0.8345, 0.67, 0.9997], ["Si", 0.8263, 0.1654, 1.0], ["C", 0.1646, 0.6696, 0.0142], ["C", 0.3327, 0.0042, 0.0137], ["C", 0.1617, 0.1692, 0.0138], ["C", 0.3321, 0.5025, 0.0126], ["C", 0.4985, 0.836, 0.0127], ["C", 0.4985, 0.3346, 0.0137], ["C", 0.6674, 0.6692, 0.0137], ["C", 0.8292, 0.9993, 0.0134], ["C", 0.6631, 0.1664, 0.0144], ["C", 0.8327, 0.5014, 0.0125], ["C", 0.9987, 0.8357, 0.0148], ["C", 0.996, 0.3347, 0.0125], ["Si", 0.1661, 0.6666, 0.056], ["Si", 0.3338, 0.0012, 0.0557], ["Si", 0.1658, 0.1676, 0.0553], ["Si", 0.3329, 0.5, 0.0549], ["Si", 0.5001, 0.8339, 0.0552], ["Si", 0.4997, 0.3335, 0.0554], ["Si", 0.6668, 0.6672, 0.0554], ["Si", 0.8326, 0.9999, 0.0555], ["Si", 0.666, 0.1666, 0.0557], ["Si", 0.8332, 0.4999, 0.055], ["Si", 0.9997, 0.8338, 0.0562], ["Si", 0.9993, 0.3335, 0.0548], ["C", 0.1667, 0.5, 0.0694], ["C", 0.3333, 0.8333, 0.0694], ["C", 0.1667, 1.0, 0.0694], ["C", 0.3333, 0.3333, 0.0694], ["C", 0.5, 0.6667, 0.0694], ["C", 0.5, 0.1667, 0.0694], ["C", 0.6667, 0.5, 0.0694], ["C", 0.8333, 0.8333, 0.0694], ["C", 0.6667, 1.0, 0.0694], ["C", 0.8333, 0.3333, 0.0694], ["C", 0.0, 0.6667, 0.0694], ["C", 0.0, 0.1667, 0.0694], ["Si", 0.1667, 0.5, 0.1113], ["Si", 0.3333, 0.8333, 0.1113], ["Si", 0.1667, 1.0, 0.1113], ["Si", 0.3333, 0.3333, 0.1113], ["Si", 0.5, 0.6667, 0.1113], ["Si", 0.5, 0.1667, 0.1113], ["Si", 0.6667, 0.5, 0.1113], ["Si", 0.8333, 0.8333, 0.1113], ["Si", 0.6667, 1.0, 0.1113], ["Si", 0.8333, 0.3333, 0.1113], ["Si", 0.0, 0.6667, 0.1113], ["Si", 0.0, 0.1667, 0.1113], ["C", 0.1667, 0.6667, 0.1252], ["C", 0.3333, 0.0, 0.1252], ["C", 0.1667, 0.1667, 0.1252], ["C", 0.3333, 0.5, 0.1252], ["C", 0.5, 0.8333, 0.1252], ["C", 0.5, 0.3333, 0.1252], ["C", 0.6667, 0.6667, 0.1252], ["C", 0.8333, 0.0, 0.1252], ["C", 0.6667, 0.1667, 0.1252], ["C", 0.8333, 0.5, 0.1252], ["C", 0.0, 0.8333, 0.1252], ["C", 0.0, 0.3333, 0.1252], ["Si", 0.1667, 0.6667, 0.167], ["Si", 0.3333, 0.0, 0.167], ["Si", 0.1667, 0.1667, 0.167], ["Si", 0.3333, 0.5, 0.167], ["Si", 0.5, 0.8333, 0.167], ["Si", 0.5, 0.3333, 0.167], ["Si", 0.6667, 0.6667, 0.167], ["Si", 0.8333, 0.0, 0.167], ["Si", 0.6667, 0.1667, 0.167], ["Si", 0.8333, 0.5, 0.167], ["Si", 0.0, 0.8333, 0.167], ["Si", 0.0, 0.3333, 0.167], ["C", 1.0, 0.5, 0.1807], ["C", 0.1667, 0.8333, 0.1807], ["C", 0.0, 0.0, 0.1807], ["C", 0.1667, 0.3333, 0.1807], ["C", 0.3333, 0.6667, 0.1807], ["C", 0.3333, 0.1667, 0.1807], ["C", 0.5, 0.5, 0.1807], ["C", 0.6667, 0.8333, 0.1807], ["C", 0.5, 1.0, 0.1807], ["C", 0.6667, 0.3333, 0.1807], ["C", 0.8333, 0.6667, 0.1807], ["C", 0.8333, 0.1667, 0.1807], ["Si", 1.0, 0.5, 0.2226], ["Si", 0.1667, 0.8333, 0.2226], ["Si", 0.0, 0.0, 0.2226], ["Si", 0.1667, 0.3333, 0.2226], ["Si", 0.3333, 0.6667, 0.2226], ["Si", 0.3333, 0.1667, 0.2226], ["Si", 0.5, 0.5, 0.2226], ["Si", 0.6667, 0.8333, 0.2226], ["Si", 0.5, 1.0, 0.2226], ["Si", 0.6667, 0.3333, 0.2226], ["Si", 0.8333, 0.6667, 0.2226], ["Si", 0.8333, 0.1667, 0.2226], ["C", 0.1667, 0.6667, 0.2365], ["C", 0.3333, 0.0, 0.2365], ["C", 0.1667, 0.1667, 0.2365], ["C", 0.3333, 0.5, 0.2365], ["C", 0.5, 0.8333, 0.2365], ["C", 0.5, 0.3333, 0.2365], ["C", 0.6667, 0.6667, 0.2365], ["C", 0.8333, 0.0, 0.2365], ["C", 0.6667, 0.1667, 0.2365], ["C", 0.8333, 0.5, 0.2365], ["C", 0.0, 0.8333, 0.2365], ["C", 0.0, 0.3333, 0.2365], ["H", 0.1667, 0.6667, 0.2602], ["H", 0.3333, 0.0, 0.2602], ["H", 0.1667, 0.1667, 0.2602], ["H", 0.3333, 0.5, 0.2602], ["H", 0.5, 0.8333, 0.2602], ["H", 0.5, 0.3333, 0.2602], ["H", 0.6667, 0.6667, 0.2602], ["H", 0.8333, 0.0, 0.2602], ["H", 0.6667, 0.1667, 0.2602], ["H", 0.8333, 0.5, 0.2602], ["H", 0.0, 0.8333, 0.2602], ["H", 0.0, 0.3333, 0.2602], ["O", 0.834, 0.8428, 0.799], ["N", 0.9791, 0.1468, 0.9078], ["Al", 0.1057, 0.1743, 0.8092], ["Mg", 0.0032, 0.4825, 0.8353], ["Mg", 0.3223, 0.0269, 0.9401], ["Mg", 0.191, 0.3262, 0.7177], ["Mg", 0.6883, 0.1823, 0.669], ["O", 0.861, 0.1985, 0.6413], ["Mg", 0.461, 0.9865, 0.8936], ["O", 0.4916, 0.1699, 0.9138], ["Mg", 0.4355, 0.3735, 0.7742], ["Mg", 0.9728, 0.3184, 0.9407], ["Mg", 0.1492, 0.6703, 0.8852], ["O", 0.0255, 0.1403, 0.6981], ["O", 0.7035, 0.3529, 0.6429], ["N", 0.6942, 0.5027, 0.6974], ["O", 0.4671, 0.6735, 0.8465], ["N", 0.7039, 0.9964, 0.6902], ["O", 0.8419, 0.9738, 0.7488], ["Mg", 0.0506, 0.5204, 0.7203], ["Al", 0.8139, 0.1799, 0.8227], ["O", 0.0219, 0.6916, 0.9169], ["Al", 0.0127, 0.6624, 0.7713], ["O", 0.892, 0.5251, 0.7439], ["Al", 0.5642, 0.1432, 0.7702], ["O", 0.3664, 0.8814, 0.692], ["O", 0.8476, 0.6889, 0.9638], ["Mg", 0.7968, 0.3901, 0.8798], ["O", 0.3184, 0.6779, 0.9629], ["O", 0.6902, 0.1488, 0.7439], ["O", 0.8092, 0.1537, 0.9634], ["O", 0.6595, 0.8282, 0.9617], ["Mg", 0.5137, 0.8377, 0.6668], ["Mg", 0.3444, 0.5086, 0.9471], ["O", 0.1421, 0.9875, 0.9182], ["O", 0.9859, 0.9844, 0.9639], ["O", 0.4767, 0.6447, 0.6868], ["O", 0.1994, 0.0045, 0.6902], ["N", 0.9619, 0.2187, 0.7965], ["O", 0.5637, 0.4321, 0.8111], ["O", 0.5941, 0.3229, 0.7623], ["O", 0.1678, 0.4772, 0.6876], ["N", 0.8845, 0.2866, 0.8554], ["N", 0.2058, 0.5184, 0.8679], ["Al", 0.8695, 0.6744, 0.8911], ["Al", 0.8631, 0.9244, 0.8347], ["N", 0.0156, 0.0112, 0.6446], ["Mg", 0.9407, 0.7118, 0.8279], ["Al", 0.49, 0.3623, 0.7013], ["O", 0.1581, 0.8376, 0.9648], ["O", 0.512, 0.5111, 0.9638], ["Al", 0.2891, 0.5381, 0.8305], ["Mg", 0.8017, 0.1429, 0.8904], ["Mg", 0.668, 0.6585, 0.6688], ["Al", 0.8387, 0.5055, 0.6686], ["Mg", 0.8862, 0.1851, 0.7542], ["O", 0.4846, 0.8167, 0.7975], ["Al", 0.9982, 0.8356, 0.9411], ["Mg", 0.8224, 0.9943, 0.9388], ["O", 0.3139, 0.3208, 0.683], ["Al", 0.3598, 0.8017, 0.7688], ["O", 0.972, 0.7883, 0.7485], ["Al", 0.529, 0.3369, 0.8923], ["O", 0.1671, 0.5512, 0.8048], ["Mg", 0.6695, 0.6485, 0.9376], ["O", 0.0065, 0.5039, 0.6413], ["O", 0.7015, 0.5082, 0.8988], ["Al", 0.1647, 0.1339, 0.6709], ["Al", 0.0089, 0.359, 0.6635], ["Mg", 0.6633, 0.8487, 0.7758], ["Al", 0.3953, 0.5525, 0.8808], ["O", 0.3041, 0.8066, 0.9147], ["O", 0.5912, 0.2787, 0.8614], ["Al", 0.1611, 0.6937, 0.9444], ["N", 0.3976, 0.3802, 0.8736], ["O", 0.8404, 0.8093, 0.6975], ["Mg", 0.7253, 0.3499, 0.7256], ["Al", 0.6502, 0.1792, 0.9392], ["O", 0.8345, 0.6557, 0.6428], ["Al", 0.367, 0.0369, 0.6713], ["O", 0.7265, 0.9757, 0.8342], ["O", 0.3609, 0.1391, 0.8216], ["O", 0.8029, 0.2948, 0.9157], ["N", 0.0125, 0.6677, 0.6918], ["O", 0.4702, 0.9661, 0.8509], ["Mg", 0.0103, 0.9916, 0.8886], ["Al", 0.2474, 0.9975, 0.7921], ["Mg", 0.4928, 0.8223, 0.9369], ["O", 0.3333, 0.6606, 0.6423], ["Mg", 0.1419, 0.1593, 0.94], ["Mg", 0.0742, 0.292, 0.8732], ["N", 0.3814, 0.9851, 0.7657], ["Al", 0.9638, 0.9274, 0.769], ["O", 0.4961, 0.0109, 0.9621], ["N", 0.4134, 0.4393, 0.7344], ["N", 0.6603, 0.2005, 0.8065], ["O", 0.6654, 0.8233, 0.6408], ["O", 0.488, 0.5097, 0.6417], ["O", 0.1827, 0.6968, 0.7514], ["Mg", 0.1814, 0.6849, 0.6662], ["Al", 0.6972, 0.3949, 0.7972], ["Mg", 0.1943, 0.857, 0.7198], ["O", 0.5088, 0.1959, 0.6939], ["O", 0.0798, 0.3742, 0.7464], ["O", 0.6319, 0.0026, 0.9136], ["O", 0.8679, 0.3578, 0.6886], ["N", 0.1593, 0.3384, 0.9594], ["O", 0.3255, 0.1457, 0.6432], ["Al", 0.4603, 0.6186, 0.7245], ["O", 0.6599, 0.3141, 0.9638], ["Al", 0.8684, 0.6608, 0.717], ["O", 0.5053, 0.0178, 0.6436], ["Mg", 0.0139, 0.8357, 0.6665], ["Mg", 0.8305, 0.0087, 0.6547], ["Al", 0.5318, 0.8552, 0.8348], ["Mg", 0.5494, 0.9773, 0.7193], ["Al", 0.8481, 0.9756, 0.709], ["O", 0.0325, 0.0833, 0.8436], ["O", 0.8848, 0.8051, 0.8587], ["O", 0.4894, 0.7761, 0.7435], ["N", 0.1376, 0.076, 0.7799], ["Al", 0.3303, 0.4926, 0.6637], ["O", 0.8814, 0.5391, 0.802], ["O", 0.8521, 0.8062, 0.9147], ["Al", 0.5201, 0.14, 0.8355], ["O", 0.3102, 0.1661, 0.9642], ["O", 0.9558, 0.6017, 0.8631], ["O", 0.4705, 0.6363, 0.9145], ["Al", 0.1219, 0.3918, 0.7845], ["O", 0.1101, 0.8087, 0.8007], ["O", 0.0271, 0.5225, 0.9619], ["N", 0.2729, 0.3693, 0.8099], ["O", 0.1805, 0.8377, 0.6414], ["Al", 0.4087, 0.3344, 0.8346], ["O", 0.1623, 0.3523, 0.6411]]}, "structure_after_r2scan": {"lattice_angstrom": [[9.228, 5.328, 0.0], [-9.228, 5.328, 0.0], [0.0, 0.0, 45.244]], "sites_fractional": [["Si", 0.003, 0.5021, 0.6043], ["Si", 0.1715, 0.8347, 0.6057], ["Si", 0.0082, 0.0019, 0.6078], ["Si", 0.1678, 0.3347, 0.6043], ["Si", 0.3346, 0.665, 0.6055], ["Si", 0.335, 0.1634, 0.6073], ["Si", 0.4992, 0.4984, 0.6059], ["Si", 0.6666, 0.8282, 0.6048], ["Si", 0.5021, 0.0033, 0.6065], ["Si", 0.6744, 0.3374, 0.6071], ["Si", 0.8359, 0.6648, 0.6059], ["Si", 0.8399, 0.1733, 0.6044], ["C", 0.1699, 0.6674, 0.5917], ["C", 0.3367, 0.0008, 0.5917], ["C", 0.1713, 0.1688, 0.5924], ["C", 0.3349, 0.5002, 0.5912], ["C", 0.5012, 0.8344, 0.5927], ["C", 0.5031, 0.3323, 0.5937], ["C", 0.6684, 0.6636, 0.5918], ["C", 0.8362, 0.0009, 0.5931], ["C", 0.6697, 0.1685, 0.5926], ["C", 0.8367, 0.5012, 0.5914], ["C", 0.0025, 0.8331, 0.5925], ["C", 0.0033, 0.3363, 0.5906], ["Si", 0.1671, 0.6668, 0.5499], ["Si", 0.3339, 0.0002, 0.5502], ["Si", 0.1677, 0.1667, 0.5505], ["Si", 0.3335, 0.4998, 0.5498], ["Si", 0.4997, 0.8336, 0.5503], ["Si", 0.5004, 0.3327, 0.5509], ["Si", 0.6671, 0.6657, 0.5501], ["Si", 0.834, 0.0, 0.5506], ["Si", 0.6667, 0.1668, 0.5503], ["Si", 0.8336, 0.5002, 0.5499], ["Si", 0.0002, 0.8332, 0.5506], ["Si", 0.0005, 0.3338, 0.5493], ["C", 0.1667, 0.5, 0.5363], ["C", 0.3333, 0.8333, 0.5363], ["C", 0.1667, 1.0, 0.5363], ["C", 0.3333, 0.3333, 0.5363], ["C", 0.5, 0.6667, 0.5363], ["C", 0.5, 0.1667, 0.5363], ["C", 0.6667, 0.5, 0.5363], ["C", 0.8333, 0.8333, 0.5363], ["C", 0.6667, 1.0, 0.5363], ["C", 0.8333, 0.3333, 0.5363], ["C", 0.0, 0.6667, 0.5363], ["C", 0.0, 0.1667, 0.5363], ["Si", 0.1667, 0.5, 0.4944], ["Si", 0.3333, 0.8333, 0.4944], ["Si", 0.1667, 1.0, 0.4944], ["Si", 0.3333, 0.3333, 0.4944], ["Si", 0.5, 0.6667, 0.4944], ["Si", 0.5, 0.1667, 0.4944], ["Si", 0.6667, 0.5, 0.4944], ["Si", 0.8333, 0.8333, 0.4944], ["Si", 0.6667, 1.0, 0.4944], ["Si", 0.8333, 0.3333, 0.4944], ["Si", 0.0, 0.6667, 0.4944], ["Si", 0.0, 0.1667, 0.4944], ["C", 0.1667, 0.6667, 0.4805], ["C", 0.3333, 0.0, 0.4805], ["C", 0.1667, 0.1667, 0.4805], ["C", 0.3333, 0.5, 0.4805], ["C", 0.5, 0.8333, 0.4805], ["C", 0.5, 0.3333, 0.4805], ["C", 0.6667, 0.6667, 0.4805], ["C", 0.8333, 0.0, 0.4805], ["C", 0.6667, 0.1667, 0.4805], ["C", 0.8333, 0.5, 0.4805], ["C", 0.0, 0.8333, 0.4805], ["C", 0.0, 0.3333, 0.4805], ["Si", 0.1667, 0.6667, 0.4387], ["Si", 0.3333, 0.0, 0.4387], ["Si", 0.1667, 0.1667, 0.4387], ["Si", 0.3333, 0.5, 0.4387], ["Si", 0.5, 0.8333, 0.4387], ["Si", 0.5, 0.3333, 0.4387], ["Si", 0.6667, 0.6667, 0.4387], ["Si", 0.8333, 0.0, 0.4387], ["Si", 0.6667, 0.1667, 0.4387], ["Si", 0.8333, 0.5, 0.4387], ["Si", 0.0, 0.8333, 0.4387], ["Si", 0.0, 0.3333, 0.4387], ["C", 1.0, 0.5, 0.425], ["C", 0.1667, 0.8333, 0.425], ["C", 0.0, 0.0, 0.425], ["C", 0.1667, 0.3333, 0.425], ["C", 0.3333, 0.6667, 0.425], ["C", 0.3333, 0.1667, 0.425], ["C", 0.5, 0.5, 0.425], ["C", 0.6667, 0.8333, 0.425], ["C", 0.5, 1.0, 0.425], ["C", 0.6667, 0.3333, 0.425], ["C", 0.8333, 0.6667, 0.425], ["C", 0.8333, 0.1667, 0.425], ["Si", 1.0, 0.5, 0.3831], ["Si", 0.1667, 0.8333, 0.3831], ["Si", 0.0, 0.0, 0.3831], ["Si", 0.1667, 0.3333, 0.3831], ["Si", 0.3333, 0.6667, 0.3831], ["Si", 0.3333, 0.1667, 0.3831], ["Si", 0.5, 0.5, 0.3831], ["Si", 0.6667, 0.8333, 0.3831], ["Si", 0.5, 1.0, 0.3831], ["Si", 0.6667, 0.3333, 0.3831], ["Si", 0.8333, 0.6667, 0.3831], ["Si", 0.8333, 0.1667, 0.3831], ["C", 0.1667, 0.6667, 0.3692], ["C", 0.3333, 0.0, 0.3692], ["C", 0.1667, 0.1667, 0.3692], ["C", 0.3333, 0.5, 0.3692], ["C", 0.5, 0.8333, 0.3692], ["C", 0.5, 0.3333, 0.3692], ["C", 0.6667, 0.6667, 0.3692], ["C", 0.8333, 0.0, 0.3692], ["C", 0.6667, 0.1667, 0.3692], ["C", 0.8333, 0.5, 0.3692], ["C", 0.0, 0.8333, 0.3692], ["C", 0.0, 0.3333, 0.3692], ["H", 0.1667, 0.6667, 0.3455], ["H", 0.3333, 0.0, 0.3455], ["H", 0.1667, 0.1667, 0.3455], ["H", 0.3333, 0.5, 0.3455], ["H", 0.5, 0.8333, 0.3455], ["H", 0.5, 0.3333, 0.3455], ["H", 0.6667, 0.6667, 0.3455], ["H", 0.8333, 0.0, 0.3455], ["H", 0.6667, 0.1667, 0.3455], ["H", 0.8333, 0.5, 0.3455], ["H", 0.0, 0.8333, 0.3455], ["H", 0.0, 0.3333, 0.3455], ["Si", 0.9992, 0.5007, 0.9989], ["Si", 0.1635, 0.8348, 0.0026], ["Si", 0.9956, 0.9969, 0.0008], ["Si", 0.1607, 0.3312, 0.9971], ["Si", 0.3285, 0.6671, 0.0008], ["Si", 0.3273, 0.1685, 0.9997], ["Si", 0.5013, 0.4989, 0.0001], ["Si", 0.6627, 0.8292, 0.9991], ["Si", 0.4972, 0.0019, 0.9995], ["Si", 0.6623, 0.3291, 0.9992], ["Si", 0.8331, 0.6669, 0.0001], ["Si", 0.8251, 0.1627, 0.0003], ["C", 0.1636, 0.6671, 0.0143], ["C", 0.3313, 0.0013, 0.0137], ["C", 0.1609, 0.1662, 0.0138], ["C", 0.331, 0.4999, 0.0127], ["C", 0.4976, 0.8335, 0.0128], ["C", 0.4974, 0.3319, 0.0137], ["C", 0.6663, 0.6666, 0.0139], ["C", 0.8287, 0.9972, 0.0134], ["C", 0.6622, 0.1641, 0.0145], ["C", 0.8314, 0.4987, 0.0127], ["C", 0.9978, 0.833, 0.0149], ["C", 0.995, 0.332, 0.0127], ["Si", 0.1658, 0.6662, 0.056], ["Si", 0.3334, 0.0007, 0.0556], ["Si", 0.1655, 0.1669, 0.0553], ["Si", 0.3326, 0.4994, 0.055], ["Si", 0.4999, 0.8334, 0.0552], ["Si", 0.4995, 0.3329, 0.0553], ["Si", 0.6667, 0.6666, 0.0555], ["Si", 0.8324, 0.9993, 0.0554], ["Si", 0.6657, 0.1661, 0.0557], ["Si", 0.8328, 0.4993, 0.055], ["Si", 0.9995, 0.8333, 0.0562], ["Si", 0.999, 0.3329, 0.0549], ["C", 0.1667, 0.5, 0.0694], ["C", 0.3333, 0.8333, 0.0694], ["C", 0.1667, 1.0, 0.0694], ["C", 0.3333, 0.3333, 0.0694], ["C", 0.5, 0.6667, 0.0694], ["C", 0.5, 0.1667, 0.0694], ["C", 0.6667, 0.5, 0.0694], ["C", 0.8333, 0.8333, 0.0694], ["C", 0.6667, 1.0, 0.0694], ["C", 0.8333, 0.3333, 0.0694], ["C", 0.0, 0.6667, 0.0694], ["C", 0.0, 0.1667, 0.0694], ["Si", 0.1667, 0.5, 0.1113], ["Si", 0.3333, 0.8333, 0.1113], ["Si", 0.1667, 1.0, 0.1113], ["Si", 0.3333, 0.3333, 0.1113], ["Si", 0.5, 0.6667, 0.1113], ["Si", 0.5, 0.1667, 0.1113], ["Si", 0.6667, 0.5, 0.1113], ["Si", 0.8333, 0.8333, 0.1113], ["Si", 0.6667, 1.0, 0.1113], ["Si", 0.8333, 0.3333, 0.1113], ["Si", 0.0, 0.6667, 0.1113], ["Si", 0.0, 0.1667, 0.1113], ["C", 0.1667, 0.6667, 0.1252], ["C", 0.3333, 0.0, 0.1252], ["C", 0.1667, 0.1667, 0.1252], ["C", 0.3333, 0.5, 0.1252], ["C", 0.5, 0.8333, 0.1252], ["C", 0.5, 0.3333, 0.1252], ["C", 0.6667, 0.6667, 0.1252], ["C", 0.8333, 0.0, 0.1252], ["C", 0.6667, 0.1667, 0.1252], ["C", 0.8333, 0.5, 0.1252], ["C", 0.0, 0.8333, 0.1252], ["C", 0.0, 0.3333, 0.1252], ["Si", 0.1667, 0.6667, 0.167], ["Si", 0.3333, 0.0, 0.167], ["Si", 0.1667, 0.1667, 0.167], ["Si", 0.3333, 0.5, 0.167], ["Si", 0.5, 0.8333, 0.167], ["Si", 0.5, 0.3333, 0.167], ["Si", 0.6667, 0.6667, 0.167], ["Si", 0.8333, 0.0, 0.167], ["Si", 0.6667, 0.1667, 0.167], ["Si", 0.8333, 0.5, 0.167], ["Si", 0.0, 0.8333, 0.167], ["Si", 0.0, 0.3333, 0.167], ["C", 1.0, 0.5, 0.1807], ["C", 0.1667, 0.8333, 0.1807], ["C", 0.0, 0.0, 0.1807], ["C", 0.1667, 0.3333, 0.1807], ["C", 0.3333, 0.6667, 0.1807], ["C", 0.3333, 0.1667, 0.1807], ["C", 0.5, 0.5, 0.1807], ["C", 0.6667, 0.8333, 0.1807], ["C", 0.5, 1.0, 0.1807], ["C", 0.6667, 0.3333, 0.1807], ["C", 0.8333, 0.6667, 0.1807], ["C", 0.8333, 0.1667, 0.1807], ["Si", 1.0, 0.5, 0.2226], ["Si", 0.1667, 0.8333, 0.2226], ["Si", 0.0, 0.0, 0.2226], ["Si", 0.1667, 0.3333, 0.2226], ["Si", 0.3333, 0.6667, 0.2226], ["Si", 0.3333, 0.1667, 0.2226], ["Si", 0.5, 0.5, 0.2226], ["Si", 0.6667, 0.8333, 0.2226], ["Si", 0.5, 1.0, 0.2226], ["Si", 0.6667, 0.3333, 0.2226], ["Si", 0.8333, 0.6667, 0.2226], ["Si", 0.8333, 0.1667, 0.2226], ["C", 0.1667, 0.6667, 0.2365], ["C", 0.3333, 0.0, 0.2365], ["C", 0.1667, 0.1667, 0.2365], ["C", 0.3333, 0.5, 0.2365], ["C", 0.5, 0.8333, 0.2365], ["C", 0.5, 0.3333, 0.2365], ["C", 0.6667, 0.6667, 0.2365], ["C", 0.8333, 0.0, 0.2365], ["C", 0.6667, 0.1667, 0.2365], ["C", 0.8333, 0.5, 0.2365], ["C", 0.0, 0.8333, 0.2365], ["C", 0.0, 0.3333, 0.2365], ["H", 0.1667, 0.6667, 0.2602], ["H", 0.3333, 0.0, 0.2602], ["H", 0.1667, 0.1667, 0.2602], ["H", 0.3333, 0.5, 0.2602], ["H", 0.5, 0.8333, 0.2602], ["H", 0.5, 0.3333, 0.2602], ["H", 0.6667, 0.6667, 0.2602], ["H", 0.8333, 0.0, 0.2602], ["H", 0.6667, 0.1667, 0.2602], ["H", 0.8333, 0.5, 0.2602], ["H", 0.0, 0.8333, 0.2602], ["H", 0.0, 0.3333, 0.2602], ["O", 0.8262, 0.8289, 0.7988], ["N", 0.9755, 0.1375, 0.9084], ["Al", 0.099, 0.1595, 0.8093], ["Mg", 0.0005, 0.47, 0.8359], ["Mg", 0.3197, 0.0197, 0.9406], ["Mg", 0.1885, 0.3171, 0.7178], ["Mg", 0.6869, 0.1763, 0.6686], ["O", 0.8603, 0.1941, 0.6414], ["Mg", 0.4591, 0.9783, 0.8938], ["O", 0.4887, 0.1614, 0.9143], ["Mg", 0.432, 0.3625, 0.7745], ["Mg", 0.9705, 0.3131, 0.9408], ["Mg", 0.1472, 0.6578, 0.8858], ["O", 0.025, 0.1289, 0.6994], ["O", 0.7027, 0.3476, 0.6429], ["N", 0.6919, 0.4946, 0.6975], ["O", 0.4613, 0.6602, 0.8467], ["N", 0.7026, 0.9895, 0.6903], ["O", 0.8358, 0.9615, 0.7489], ["Mg", 0.0468, 0.5098, 0.7201], ["Al", 0.8098, 0.1673, 0.8229], ["O", 0.0191, 0.6826, 0.9171], ["Al", 0.0082, 0.6495, 0.7713], ["O", 0.8885, 0.512, 0.744], ["Al", 0.5603, 0.132, 0.7703], ["O", 0.364, 0.8732, 0.6919], ["O", 0.8458, 0.6847, 0.9642], ["Mg", 0.793, 0.3786, 0.8797], ["O", 0.317, 0.6734, 0.9634], ["O", 0.6866, 0.1384, 0.7441], ["O", 0.8068, 0.1496, 0.9637], ["O", 0.6575, 0.8232, 0.9621], ["Mg", 0.5119, 0.8306, 0.6666], ["Mg", 0.3419, 0.5025, 0.9477], ["O", 0.1389, 0.9785, 0.9183], ["O", 0.9842, 0.9785, 0.964], ["O", 0.4737, 0.6364, 0.6871], ["O", 0.1985, 0.9966, 0.6905], ["N", 0.9573, 0.2068, 0.7965], ["O", 0.5578, 0.4176, 0.8116], ["O", 0.5897, 0.3114, 0.7627], ["O", 0.1657, 0.4704, 0.6876], ["N", 0.8808, 0.2743, 0.8556], ["N", 0.2022, 0.5059, 0.8687], ["Al", 0.8667, 0.663, 0.8914], ["Al", 0.8555, 0.9082, 0.8347], ["N", 0.014, 0.0061, 0.6451], ["Mg", 0.9376, 0.6988, 0.828], ["Al", 0.4885, 0.3547, 0.7009], ["O", 0.1555, 0.8314, 0.9649], ["O", 0.51, 0.5071, 0.9643], ["Al", 0.2836, 0.5232, 0.8312], ["Mg", 0.798, 0.1329, 0.8909], ["Mg", 0.6661, 0.6522, 0.6685], ["Al", 0.8375, 0.499, 0.6683], ["Mg", 0.8835, 0.1745, 0.754], ["O", 0.4792, 0.8038, 0.7975], ["Al", 0.9956, 0.8281, 0.9413], ["Mg", 0.8204, 0.9895, 0.9397], ["O", 0.3112, 0.3133, 0.683], ["Al", 0.3562, 0.7915, 0.7686], ["O", 0.9636, 0.773, 0.749], ["Al", 0.5261, 0.326, 0.8922], ["O", 0.1629, 0.5377, 0.8055], ["Mg", 0.667, 0.644, 0.9384], ["O", 0.0043, 0.5003, 0.6414], ["O", 0.6991, 0.4963, 0.8983], ["Al", 0.1632, 0.1254, 0.6714], ["Al", 0.0078, 0.3551, 0.663], ["Mg", 0.6589, 0.839, 0.7759], ["Al", 0.3929, 0.5414, 0.8813], ["O", 0.3011, 0.7981, 0.915], ["O", 0.5864, 0.2627, 0.8618], ["Al", 0.1589, 0.6874, 0.9448], ["N", 0.3946, 0.3689, 0.8739], ["O", 0.8367, 0.7997, 0.6978], ["Mg", 0.7202, 0.3393, 0.7255], ["Al", 0.6479, 0.1737, 0.94], ["O", 0.833, 0.6509, 0.6428], ["Al", 0.365, 0.0293, 0.6709], ["O", 0.7205, 0.9612, 0.8343], ["O", 0.3552, 0.1249, 0.8221], ["O", 0.799, 0.2854, 0.9159], ["N", 0.0107, 0.6609, 0.6921], ["O", 0.4651, 0.9519, 0.8511], ["Mg", 0.0044, 0.9809, 0.8889], ["Al", 0.2419, 0.9844, 0.7922], ["Mg", 0.4903, 0.8156, 0.9376], ["O", 0.3323, 0.6563, 0.6424], ["Mg", 0.1403, 0.1527, 0.9401], ["Mg", 0.0695, 0.2804, 0.8737], ["N", 0.3775, 0.9742, 0.7662], ["Al", 0.957, 0.9139, 0.7689], ["O", 0.4945, 0.0064, 0.9624], ["N", 0.4132, 0.4302, 0.7345], ["N", 0.6561, 0.1878, 0.8067], ["O", 0.6642, 0.8181, 0.641], ["O", 0.4856, 0.5042, 0.6418], ["O", 0.1791, 0.6859, 0.7515], ["Mg", 0.18, 0.6796, 0.6661], ["Al", 0.6916, 0.3816, 0.7976], ["Mg", 0.1905, 0.8461, 0.7194], ["O", 0.5064, 0.1878, 0.694], ["O", 0.0784, 0.365, 0.7466], ["O", 0.6288, 0.9932, 0.914], ["O", 0.8673, 0.3513, 0.6884], ["N", 0.1562, 0.3319, 0.9596], ["O", 0.3233, 0.1397, 0.6434], ["Al", 0.4579, 0.609, 0.7246], ["O", 0.6585, 0.3103, 0.9641], ["Al", 0.8649, 0.6504, 0.7169], ["O", 0.5041, 0.0125, 0.6436], ["Mg", 0.011, 0.8284, 0.6664], ["Mg", 0.8289, 0.0036, 0.6547], ["Al", 0.5263, 0.841, 0.8349], ["Mg", 0.548, 0.9696, 0.7189], ["Al", 0.8452, 0.9662, 0.709], ["O", 0.0243, 0.0672, 0.8435], ["O", 0.8774, 0.7896, 0.8587], ["O", 0.4867, 0.7662, 0.7435], ["N", 0.1308, 0.061, 0.7801], ["Al", 0.3284, 0.4869, 0.6635], ["O", 0.876, 0.5262, 0.802], ["O", 0.8491, 0.7959, 0.9147], ["Al", 0.5149, 0.1258, 0.8356], ["O", 0.3085, 0.1605, 0.9643], ["O", 0.9546, 0.5912, 0.8633], ["O", 0.4681, 0.6281, 0.9147], ["Al", 0.1177, 0.3792, 0.7849], ["O", 0.1056, 0.7949, 0.8007], ["O", 0.0256, 0.5178, 0.9623], ["N", 0.2662, 0.3548, 0.8105], ["O", 0.1804, 0.8338, 0.6417], ["Al", 0.4026, 0.3201, 0.8349], ["O", 0.1613, 0.3506, 0.6409]]}, "definitions": "The barrier for holes is the channel's valence edge less the insulator's, and that for electrons is the insulator's conduction edge less the channel's. By our own rule, the glass's valence edge passes over one filled level for every 20 anions, which in oxides usually puts it 0.2 to 0.7 eV under the highest, and with nitrogen can put it further. Its conduction edge passes over up to as many empty levels that are spread over fewer than ten atoms.", "run_times": ["r²SCAN and HSE06 on the channel's crystal (8 atoms): 8 s on 16 vCPUs (Intel Xeon).", "melt, quench and vibrations of the glass with PET-MAD, 6 runs (128 atoms): 2,380 to 2,779 s each on 4 vCPUs (AMD EPYC).", "r²SCAN relaxation of the glass in the DFT code, 6 runs (128 atoms): 133 to 356 s each on 16 vCPUs (AMD EPYC).", "levels of the glass in the DFT code, once with HSE06 and twice with dielectric-dependent PBE0, 6 runs (128 atoms): 205 to 365 s each on 16 vCPUs (AMD EPYC, Intel Xeon).", "melt and quench of the insulator on the channel with PET-MAD, 10 runs (303 atoms): 618 to 1,662 s each on 16 vCPUs (AMD EPYC, Intel Xeon).", "r²SCAN relaxation of the stack in the DFT code, 10 runs (399 atoms): 177 to 611 s each on 16 vCPUs (Intel Xeon)."]}